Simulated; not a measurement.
{"formula": "RaGaSiH", "space_group": "P3m1", "property": "electric field gradients and quadrupole couplings", "method": {"name": "r²SCAN", "program": "dft", "known_error": "In our tests on 74 crystals, 83 quadrupole couplings of various elements lay typically 10% from the measured ones, and within 25% four times in five, though small ones can be far off."}, "notes": ["The gradients are for atoms at rest. Vzz is the tensor's principal value of largest size. A coupling is the size of eQVzz/h, for the isotope's tabulated quadrupole moment Q (Stone, IAEA, INDC(NDS)-0833, 2021).", "We haven't compared a gradient at Ra with measurement, so the known error doesn't cover it.", "Our tests had no ²H.", "The values leave out spin–orbit coupling.", "The remaining notes are on the crystal's structure and ground state.", "Nearly all the compounds of Ra from which the hull is built are copies of like elements' compounds, so a missing competing phase is likelier than usual."], "values": {"sites": {"Ra": {"Vzz_1e21_V_per_m2": 1.9, "asymmetry": 0.0}, "Ga": {"Vzz_1e21_V_per_m2": 3.8, "asymmetry": 0.0, "Vzz_axis": "along c (towards a neighbouring H)", "isotope": "69Ga", "quadrupole_coupling_size_MHz": 15.7, "highest_NQR_line_MHz": 7.86}, "Si": {"Vzz_1e21_V_per_m2": -3.97, "asymmetry": 0.0}, "H": {"Vzz_1e21_V_per_m2": 0.44, "asymmetry": 0.0, "isotope": "2H", "quadrupole_coupling_size_MHz": 0.03, "highest_NQR_line_MHz": 0.023}}}, "structure": {"cell": {"a": 4.323, "c": 5.468}, "sites": [["Ra", "1a", 0, 0, 0], ["Ga", "1b", "1/3", "2/3", 0.4623], ["Si", "1c", "2/3", "1/3", 0.5436], ["H", "1b", "1/3", "2/3", 0.1472]], "relaxed_in": "r²SCAN", "starting_structure": "a calculated one, made by putting other elements into a structure from the Materials Project or the Crystallography Open Database, with its cell estimated from like compounds, by learned potentials and a fit to DFT's volumes"}, "ground_state": {"method": "r²SCAN", "program": "dft", "energy_above_hull_meV_per_atom": 16, "magnetic_order": "none"}, "notes_on_the_results": {"notes": ["By Löwdin's projections, Ga's p orbital along the axis of Vzz holds 0.61 electrons, and the two across it 0.73 each on average. These counts move charge from anions to cations, so they compare only between sites with like neighbours, and to about 0.03 electron. In our tests an imbalance of under 0.2 electron followed the gradient poorly.", "The remaining notes are on the crystal's structure and ground state.", "At its size, the gap in r²SCAN is typically 20 to 40% too narrow, by our tests, and can be under half the real one."]}, "run_times": {"this_property": ["r²SCAN single point with electric field gradients (4 atoms, 525 k-points): 5 s on 4 vCPUs (AMD EPYC).", "r²SCAN single point (4 atoms, 525 k-points): 6 s on 4 vCPUs (AMD EPYC).", "Together these used 44 vCPU-seconds."]}}